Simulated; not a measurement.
{"formula": "Ag2Cr2GeS6", "space_group": "C2/m", "property": "phonon spectrum", "method": {"name": "harmonic phonons by finite displacements in r²SCAN", "program": "The DFT code for the forces and phonopy 4.13 for the interpolation, with our own scripts for the force constants and sums", "known_error": "In our tests of r²SCAN on magnetic insulators, mostly with a U, the highest optical frequency at Γ, without any longitudinal shift, was typically 1% from the measured one and at worst 35% (17 crystals), and the entropy, which lacks the spins' part, up to 22% too low (4)."}, "notes": ["The force constants are from frozen waves at 6 distinct wavevectors, on a superlattice that is at least 12 Å across.", "The LO–TO splitting is from Born charges and ε∞ found by perturbation theory with PBEsol+U, on the crystal as relaxed in PBEsol+U, with a U of 2.8 eV on Cr, so the longitudinal modes and the highest frequency are less sure than the rest.", "The optical frequencies at Γ are without the shift of the longitudinal modes.", "The sums over the modes are given whether or not the crystal survives to each temperature, and leave out anharmonicity, thermal expansion and the spins' part.", "An instability between the calculated wavevectors could be missed, as could a weak one to a uniform strain.", "The Debye temperature is that of a Debye spectrum with the same mean frequency, and can lie far from the usual one, which rests on the sound waves.", "The dispersion's lines are in the reciprocal axes of the conventional cell, and run from Γ up to the wave that doubles the primitive cell. A point with * is interpolated, which is least sure for the lowest branches, and can make a real mode imaginary. At ζ = 0 the longitudinal modes have their shift for that direction.", "Wavevectors q are in the reciprocal axes of the conventional cell. After ≡ comes the shortest equivalent one.", "The remaining notes are on the crystal's structure and ground state.", "r²SCAN can choose the wrong magnetic order, or give one to a crystal that really has none."], "caution": "Some of these results are doubtful; see the notes after them.", "values": {"has_imaginary_modes": null, "highest_frequency_cm-1": 409, "optical_frequencies_at_gamma_cm-1": [24, 38, 46, 50, 123, 138, 163, 165, 197, 203, 214, 237, 239, 252, 262, 272, 279, 288, 289, 290, 297, 303, 305, 319, 326, 348, 353, 379, 385, 405], "highest_longitudinal_frequency_at_gamma_cm-1": 409, "frequencies_at_zone_boundary_cm-1": {"q = (0, 0, 1/2)": [4, 8, 30, 34, 40, 41, 118, 124, 134, 143, 162, 198, 202, 208, 239, 240, 251, 267, 271, 279, 281, 282, 287, 297, 299, 302, 319, 330, 347, 365, 370, 399, 405], "q = (1, 0, 0) ≡ (0, 1, 0)": [21, 37, 39, 40, 60, 75, 111, 137, 143, 148, 159, 165, 173, 203, 238, 242, 248, 265, 272, 282, 287, 288, 292, 308, 308, 313, 330, 339, 351, 362, 380, 386, 388], "q = (1/2, 1/2, 1/2)": [28, 30, 40, 40, 86, 107, 109, 124, 138, 138, 149, 165, 175, 212, 242, 247, 257, 262, 262, 272, 281, 288, 288, 312, 314, 317, 327, 337, 346, 365, 368, 391, 393], "q = (1/2, 1/2, 0)": [29, 31, 40, 41, 75, 92, 109, 137, 137, 145, 150, 169, 183, 201, 237, 244, 253, 263, 265, 275, 280, 289, 294, 310, 312, 319, 321, 340, 346, 374, 376, 385, 386], "q = (1, 0, 1/2) ≡ (0, 1, 1/2)": [30, 37, 38, 41, 108, 118, 124, 127, 140, 143, 146, 162, 162, 181, 234, 248, 249, 265, 275, 283, 284, 284, 286, 308, 310, 313, 326, 331, 351, 377, 377, 378, 394]}, "dispersion_cm-1": {"(ζ, 0, 0)": {"ζ = 0": [0, 0, 0, 24, 38, 46, 50, 123, 139, 163, 169, 197, 203, 218, 237, 239, 252, 262, 272, 279, 289, 289, 290, 297, 303, 319, 322, 326, 353, 359, 379, 385, 406], "ζ = 1/2*": [29, 31, 40, 40, 72, 104, 112, 117, 128, 145, 163, 174, 178, 215, 229, 243, 244, 260, 270, 283, 284, 284, 295, 306, 311, 317, 320, 336, 353, 375, 376, 382, 390], "ζ = 1": [21, 37, 39, 40, 60, 75, 111, 137, 143, 148, 159, 165, 173, 203, 238, 242, 248, 265, 272, 282, 287, 288, 292, 308, 308, 313, 330, 339, 351, 362, 380, 386, 388]}, "(0, ζ, 0)": {"ζ = 0": [0, 0, 0, 24, 38, 46, 50, 123, 138, 163, 165, 203, 206, 214, 237, 239, 252, 262, 272, 280, 287, 289, 290, 303, 305, 309, 319, 343, 348, 354, 379, 385, 405], "ζ = 1/2*": [20, 22, 34, 38, 39, 74, 97, 106, 147, 150, 170, 174, 199, 201, 241, 242, 248, 264, 266, 285, 289, 296, 296, 303, 305, 312, 321, 343, 348, 357, 383, 383, 396], "ζ = 1": [21, 37, 39, 40, 60, 75, 111, 137, 143, 148, 159, 165, 173, 203, 238, 242, 248, 265, 272, 282, 287, 288, 292, 308, 308, 313, 330, 339, 351, 362, 380, 386, 388]}, "(0, 0, ζ)": {"ζ = 0": [0, 0, 0, 24, 38, 47, 50, 123, 140, 163, 167, 197, 203, 214, 237, 239, 252, 264, 272, 279, 288, 289, 290, 297, 303, 305, 319, 326, 348, 353, 379, 385, 409], "ζ = 1/4*": [5, 5, 26, 36, 44, 45, 70, 123, 140, 159, 163, 197, 204, 210, 239, 239, 251, 264, 273, 279, 284, 287, 289, 298, 299, 303, 319, 328, 347, 358, 376, 391, 408], "ζ = 1/2": [4, 8, 30, 34, 40, 41, 118, 124, 134, 143, 162, 198, 202, 208, 239, 240, 251, 267, 271, 279, 281, 282, 287, 297, 299, 302, 319, 330, 347, 365, 370, 399, 405]}}, "density_of_states": {"bin_width_cm-1": 25, "percent_of_modes": [1, 12, 2, 3, 5, 7, 6, 3, 3, 8, 8, 12, 10, 6, 5, 8, 0]}, "mean_frequency_cm-1": 224, "mean_frequency_by_element_cm-1": {"Ag": 78, "Cr": 239, "Ge": 178, "S": 275}, "debye_temperature_of_the_mean_frequency_K": 429, "widest_gap_cm-1": 0, "zero_point_energy_meV_per_atom": 41.6, "vibrational_free_energy_meV_per_atom": {"50 K": 41, "100 K": 37, "200 K": 20, "298 K": -6, "600 K": -128, "1000 K": -347}, "vibrational_entropy_J_per_K_mol_atoms": {"50 K": 4.5, "100 K": 10.3, "200 K": 21.4, "298 K": 29.8, "600 K": 46.2, "1000 K": 58.7}, "isochoric_heat_capacity_J_per_K_mol_atoms": {"50 K": 5.6, "100 K": 12.0, "200 K": 19.6, "298 K": 22.2, "600 K": 24.2, "1000 K": 24.7}, "isochoric_specific_heat_at_298_K_J_per_g_K": 0.418, "mean_on_site_force_constant_N_per_m": {"Ag": 79, "Cr": 202, "Ge": 162, "S": 156}, "rms_displacement_along_one_axis_at_298_K_Å": null, "rms_displacement_along_one_axis_at_0_K_Å": null, "rms_displacement_by_axis_at_298_K_Å": null}, "structure": {"cell": {"a": 6.087, "b": 10.418, "c": 7.274, "beta": 98.67}, "sites": [["Ag", "4g", 0, 0.1601, 0], ["Cr", "4h", 0, 0.3409, 0.5], ["Ge", "2c", 0, 0, 0.5], ["S", "4i", 0.3583, 0, 0.6863], ["S", "8j", 0.1359, 0.1687, 0.3215]], "relaxed_in": "r²SCAN", "starting_structure": "a calculated one from the Alexandria database"}, "ground_state": {"method": "r²SCAN", "program": "dft", "energy_above_hull_meV_per_atom": 38, "magnetic_order": "antiferromagnetic"}, "notes_on_the_results": {"notes": ["The mode of 4 cm⁻¹ at q = (0, 0, 1/2) is within the calculation's noise of zero, and so might be imaginary.", "The zone's boundary is listed only where a wave doubles the cell. The softest mode there has 50% of its kinetic energy on S, 28% on Cr and 20% on Ge, and moves the atoms mostly along a.", "The spectrum has no gap wider than 6 cm⁻¹.", "A mode at Γ or on the zone's boundary is too soft, beside the calculation's noise, to be sure of its frequency or that it's real, so the displacements are unsettled and may be far off, and the sums at 50 to 200 K are less sure than the rest.", "The forces are those of its calculated antiferromagnetic order at 0 K.", "The remaining notes are on the crystal's structure and ground state.", "Without a U, the gap in r²SCAN of a compound with moments on an open d shell can be several times too narrow."]}, "run_times": {"this_property": ["r²SCAN single point, 90 runs (spin-polarised): from 33 s (22 atoms, 64 k-points) to 1.9 min (44 atoms, 32 k-points) on 16 vCPUs, summing to 1.8 h.", "PBEsol+U single point (22 atoms, 30 k-points, spin-polarised): 26 s on 4 vCPUs (AMD EPYC).", "PBEsol+U single point (22 atoms, 80 k-points, spin-polarised): 18 s on 16 vCPUs (AMD EPYC).", "PBEsol+U relaxation (22 atoms, 30 k-points, spin-polarised, 8 steps): 21 s on 16 vCPUs (AMD EPYC).", "PBEsol+U single point with band energies, 3 runs (22 atoms, 80 k-points, spin-polarised): from 24 s (bands at 26 k-points) to 41 s (bands at 77 k-points) on 16 vCPUs (AMD EPYC), summing to 1.7 min.", "PBEsol+U DFPT permittivity and Born charges with their ground state (22 atoms, 60 k-points, further k-points of its own for the field's response, spin-polarised): 3.3 min on 16 vCPUs (AMD EPYC).", "phonopy, phonon spectrum and thermal properties from given force constants (11 atoms): 3 s on 4 vCPUs (AMD EPYC).", "phonopy, phonon density of states from given force constants (11 atoms): 2 s on 4 vCPUs (AMD EPYC).", "phonopy, phonon dispersion from given force constants (11 atoms): 2 s on 4 vCPUs (AMD EPYC).", "Together these used 30 vCPU-hours."]}}